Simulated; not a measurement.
{"formula": "Rb2BaTa2O7", "space_group": "I4/mmm", "property": "elastic stiffness", "method": {"name": "r²SCAN, from the stresses under strains of about 1% with the atoms relaxed, at 0 K", "program": "dft", "known_error": "In our tests of r²SCAN on semiconductors and insulators without moments, the bulk modulus was typically 6% from the measured one (167 crystals), and the shear modulus 4%, mostly too high (57)."}, "notes": ["The constants are the independent ones, in Voigt's notation, with x along a and y in the plane of a and b.", "The first three moduli are a polycrystal's, as Hill's means of Reuss's and Voigt's bounds, and they give the sound speeds and the Debye temperature. The hydrostatic bulk modulus is a single crystal's, in the limit of zero pressure. The minimum conductivity is Cahill's estimate of what vibrations alone would carry in the same solid fully disordered, at high temperature, and isn't the crystal's.", "An elastically stable crystal can still have unstable vibrations.", "The values leave out spin–orbit coupling.", "The remaining notes are on the crystal's structure and ground state.", "The gap in r²SCAN is typically 20 to 30% too narrow, by our tests."], "caution": "Some of these results are doubtful; see the notes after them.", "values": {"bulk_modulus_GPa": 97.0, "shear_modulus_GPa": 52.4, "young_modulus_GPa": 133, "poisson_ratio": 0.27, "elastically_stable": true, "elastic_constants_GPa": {"C11": 279, "C12": 60.6, "C13": 41.7, "C33": 113, "C44": 24.9, "C66": 88.1}, "density_g_per_cm3": 7.03, "hydrostatic_bulk_modulus_GPa": 87.4, "bulk_modulus_bounds_GPa": [87.4, 107], "shear_modulus_bounds_GPa": [41.9, 62.8], "universal_anisotropy_index": 2.7, "bulk_over_shear_modulus": 1.85, "young_moduli_along_x_y_z_GPa": [256, 256, 103], "linear_compressibilities_along_x_y_z_per_TPa": [2.04, 2.04, 7.36], "longitudinal_sound_speed_km_per_s": 4.87, "transverse_sound_speed_km_per_s": 2.73, "mean_sound_speed_km_per_s": 3.04, "debye_temperature_K": 364, "minimum_lattice_thermal_conductivity_W_per_m_K": 0.93}, "structure": {"cell": {"a": 4.031, "c": 22.737}, "sites": [["Rb", "4e", 0, 0, 0.1931], ["Ba", "2a", 0, 0, 0], ["Ta", "4e", 0, 0, 0.405], ["O", "2b", 0, 0, 0.5], ["O", "4e", 0, 0, 0.3239], ["O", "8g", 0, 0.5, 0.0881]], "relaxed_in": "r²SCAN", "starting_structure": "a calculated one, made by putting other elements into a structure from the Materials Project or the Crystallography Open Database and relaxing it with the learned potential PET-OMat"}, "ground_state": {"method": "r²SCAN", "program": "dft", "energy_above_hull_meV_per_atom": 0, "magnetic_order": "none"}, "notes_on_the_results": {"notes": ["The crystal is so anisotropic that its polycrystal's shear modulus, and what follows from that, is only a rough guide."]}, "run_times": {"this_property": ["r²SCAN relaxation in a fixed cell for the elastic constants, 5 runs (12 atoms, 100 k-points): from 8 s (1 step) to 46 s (6 steps) on 4 vCPUs, summing to 2.5 min."]}}